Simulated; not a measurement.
{"formula": "C6H8I4N4Pb", "space_group": "C2/c", "property": "relaxed structure and formation energy", "method": {"name": "r²SCAN+rVV10", "program": "our DFT code", "known_error": "On molecular and organic crystals with hydrogen in our tests, none with a Hubbard U, it put 14 formation energies 0.1 eV per atom below their measured enthalpies, and made volumes 5% too small, on average. Its competing phases and elements may have used any of our builds. Put on one zero, their energies agreed within 0.13 meV per atom in nine of ten, but about one magnetic run in fifty ended in another state."}, "notes": ["The values with spin–orbit coupling rest on a further run, with no atom moved. All the others leave it out. In our tests on six compounds, our DFT code and VASP differed by 0.01 eV per atom on average in the coupling's effect on the formation energy.", "The hull is built from a list of measured and predicted phases of these elements, in the same method. Most of those were relaxed by a learned potential and then loosely by DFT, which in a few left the potential's cell as it was.", "Without spin–orbit coupling, which lowers free atoms of Tl, Pb, Bi and Po, the cohesive energy is too high.", "The formation energy leaves out zero-point energy, which matters with so much hydrogen, and in our tests those of compounds rich in N–H bonds lay 0.06 to 0.19 eV per atom below their measured enthalpies.", "An organic compound can lie far above the hull and still keep, since its bonds change only over high barriers.", "The groups are judged by their atoms' distances, and leave out bonds to metals.", "A label such as C1 counts that element's sites, in the structure's order.", "The formation energy is relative to fcc Pb, graphite, N₂ molecules, H₂ molecules and solid I₂.", "Our list of phases has no other structure of this formula, so none was compared.", "Without spin–orbit coupling, the gap in r²SCAN+rVV10 of a compound of Pb, Bi or Po can be far wider than the real one, as it is in PbTe and Bi₂Te₃.", "With spin–orbit coupling a gap in r²SCAN+rVV10 is usually too narrow, so it needn't be nearer the real one than the gap without."], "caution": "Some of these results are doubtful; see the notes after them.", "structure": {"cell": {"a": 8.712, "b": 9.499, "c": 19.168, "beta": 99.34}, "sites": [["Pb", "4e", 0, 0.1495, 0.25], ["C", "8f", 0.0241, 0.3214, 0.8768], ["C", "8f", 0.0667, 0.4488, 0.9064], ["C", "8f", 0.1982, 0.2843, 0.9726], ["N", "8f", 0.1069, 0.2219, 0.9184], ["N", "8f", 0.1736, 0.4234, 0.9656], ["H", "8f", 0.0319, 0.446, 0.39], ["H", "8f", 0.0566, 0.2934, 0.6699], ["H", "8f", 0.0967, 0.1149, 0.9106], ["H", "8f", 0.2331, 0.4993, 0.9975], ["I", "8f", 0.0796, 0.1502, 0.42], ["I", "8f", 0.2436, 0.4116, 0.2452]], "relaxed_in": "r²SCAN+rVV10", "before_relaxation": {"source": "a measured one from the Crystallography Open Database", "space_group": "C2/c", "cell": {"a": 8.732, "b": 9.53, "c": 19.368, "beta": 99.89}, "sites": [["Pb", "4e", 0, 0.1394, 0.25], ["C", "8f", 0.0241, 0.3255, 0.8777], ["C", "8f", 0.0714, 0.4502, 0.9064], ["C", "8f", 0.1986, 0.2843, 0.9725], ["N", "8f", 0.1057, 0.2254, 0.9191], ["N", "8f", 0.1762, 0.4231, 0.9652], ["H", "8f", 0.038, 0.4608, 0.389], ["H", "8f", 0.0503, 0.3103, 0.6629], ["H", "8f", 0.0978, 0.1355, 0.9114], ["H", "8f", 0.222, 0.49, 0.987], ["I", "8f", 0.0778, 0.1475, 0.4185], ["I", "8f", 0.2456, 0.4102, 0.245]]}}, "values": {"formation_energy_eV_per_atom": -0.212, "energy_above_hull_meV_per_atom": 148, "cohesive_energy_eV_per_atom": 4.26, "band_gap_eV": 1.82, "gap_is_direct": false, "least_direct_gap_eV": 1.94, "density_g_per_cm3": 3.61, "volume_Å3_per_atom": 17.01, "magnetic_order": "none", "formation_energy_with_spin_orbit_eV_per_atom": -0.199, "band_gap_with_spin_orbit_eV": 1.32, "least_direct_gap_with_spin_orbit_eV": 1.32, "covalent_groups_of_non_metals_per_formula_unit": {"C6H8N4": 1}, "dimensions_of_bonding": 2, "is_polar": false, "nearest_neighbours_Å": {"N–H": 1.03, "C–H": 1.08, "C–N": 1.34, "H–I": 2.53, "Pb–I": 3.17}, "neighbours": {"Pb": "6 I (2 at 3.17, 2 at 3.22 and 2 at 3.28 Å) [PbI₆ octahedron, angles 81 to 95°]", "C1 and C2": "1 H at 1.08 Å, 1 C at 1.36 Å and 1 N at 1.37 Å (C–C–N 107°)", "C3": "2 N at 1.34 Å and 1 C at 1.43 Å", "N1 and N2": "1 H at 1.03 Å and 2 C at 1.34 to 1.37 Å (C–N–C 109 to 110°)", "H1 and H2": "1 C at 1.08 Å", "H3 and H4": "1 N at 1.03 Å, facing 1 I at 2.53 Å (N–H···I 168 to 169°)", "I1": "2 H at 2.53 Å (bonded to other atoms) and 1 Pb at 3.22 Å", "I2": "1 H at 2.92 Å (bonded to another atom) and 2 Pb at 3.17 and 3.28 Å (Pb–I–Pb 175°)"}, "lowest_mixture_of_other_formulas": [{"formula": "NH4I", "space_group": "P4/nmm", "share_of_atoms": 0.522, "formation_energy_eV_per_atom": -0.499, "structure_is_from": "the Materials Project"}, {"formula": "C", "share_of_atoms": 0.261}, {"formula": "PbI2", "space_group": "P6_3mc", "share_of_atoms": 0.13, "formation_energy_eV_per_atom": -0.732, "structure_is_from": "the Materials Project"}, {"formula": "N2", "space_group": "P4_2/mnm", "share_of_atoms": 0.087, "formation_energy_eV_per_atom": -0.047, "structure_is_from": "the Materials Project"}], "energy_above_that_mixture_meV_per_atom": 148}, "measured": ["Measured at 223 K: a = 8.732 Å, b = 9.530 Å, c = 19.368 Å and β = 99.89° (Tang et al., Journal of Materials Chemistry, 2001; COD 7204039). The relaxed volume is 1.4% smaller. In the measured cell, the relaxed fractional coordinates put every atom but H within 0.10 Å of its measured place, and every H within 0.23 Å. A measured place of H is often rough, above all where it was found with X-rays, which hardly see H and put it too near the atom that it is bonded to.", "Measured: volume 17.26 Å³/atom (223 K, diffraction)."], "notes_on_the_results": {"notes": ["DFT reaches this structure both by itself and after a learned potential has taken the relaxation's first steps. No distortion of lower symmetry was looked for, except any that an order of spins or orbitals brings, so the crystal may be unstable against one.", "Through its 6 I, Pb shares corners with 4 Pb (Pb–I–Pb 175°). That count leaves out C and N.", "The strongest bonds, judged by their lengths, form layers and separate C₆H₈N₄ groups, and the shortest contact between those is H–I at 2.53 Å. Between atoms other than H it is N–I at 3.54 Å.", "The relaxed crystal is itself among the listed phases, and the Materials Project or the COD lists a sample in its space group.", "No moments survive from a start with parallel spins.", "The band gap is indirect, from the zone-boundary point k = (0, 1, 0) to the zone-boundary point k = (0.5, 0.5, −0.5). The least direct gap lies at the zone-boundary point k = (0, 1, 0). Here k is in the reciprocal axes of the conventional cell.", "Its band edges weren't searched for again with spin–orbit coupling, so its gap with that may be too wide."]}, "run_times": {"relaxation_and_ground_state": ["The learned potential PET-MAD, first guess at the structure, which DFT may not use (46 atoms): 21 s on 4 vCPUs (AMD EPYC).", "Our DFT code, r²SCAN+rVV10 single point, 2 runs (46 atoms, 15 k-points, spin-polarised): 14 to 15 s each on 16 vCPUs (AMD EPYC).", "Our DFT code, r²SCAN+rVV10 single point (46 atoms, 9 k-points): 29 s on 4 vCPUs (Intel Xeon Platinum 8259CL).", "Our DFT code, r²SCAN+rVV10 relaxation, 3 runs (46 atoms): from 13 s (9 k-points, 3 steps) to 1.7 min (15 k-points, 9 steps) on 16 vCPUs, summing to 2.2 min.", "Our DFT code, r²SCAN+rVV10 relaxation (46 atoms, 60 k-points, 2 steps): 4 s on one H100 GPU.", "Our DFT code, r²SCAN+rVV10 single point with band energies, 3 runs (46 atoms, 15 k-points): from 8 s (bands at 16 k-points) to 19 s (bands at 27 k-points) on 16 vCPUs, summing to 45 s.", "Our DFT code, r²SCAN+rVV10 single point with band energies (46 atoms, 15 k-points, bands at 30 k-points): 2.2 min on 4 vCPUs (Intel Xeon Platinum 8259CL).", "Our DFT code, r²SCAN+rVV10+SOC single point with band energies (46 atoms, 9 k-points, bands at 12 k-points): 86 s on 16 vCPUs (Intel Xeon).", "Together these used 90 vCPU-minutes and 4 s of an H100."]}}